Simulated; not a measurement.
{"formula": "Cu3Ga7Se12", "space_group": "Cm", "property": "Bader charges", "method": {"name": "r²SCAN, with Bader's analysis of the density", "program": "our DFT code", "known_error": "In our tests on over 100 crystals, our DFT code's and VASP's mean charges of an element differed by 0.01 e in the median, and by about 0.3 e at most, in perchlorates, where our DFT code's match a calculation with all the electrons."}, "notes": ["Sites are numbered by element in the order of the structure's list, and are given only where an element's atoms differ by 0.05 e or more.", "A Bader charge is not an oxidation state: in a salt it's usually smaller, and in an alloy it also counts how the atoms share the space.", "Our own script averages the atoms' charges, and gives any maximum of the density on a bond between two like atoms of a non-metal or metalloid to those atoms.", "Electrons between the atoms, as in an electride, count as an atom's unless the density has a maximum there.", "The remaining notes are on the crystal's structure and ground state.", "r²SCAN puts Cu's and Ag's filled d levels too high, so such a compound's gap is typically 0.6 to 1.1 eV too narrow, and can close."], "structure": {"cell": {"a": 20.608, "b": 3.901, "c": 15.646, "beta": 124.74}, "sites": [["Cu", "2a", 0, 0, 0], ["Cu", "2a", 0.0026, 0, 0.258], ["Cu", "2a", 0.336, 0, 0.2593], ["Ga", "2a", 0.3256, 0, 0.7466], ["Ga", "2a", 0.3352, 0, 0.9888], ["Ga", "2a", 0.6622, 0, 0.4964], ["Ga", "2a", 0.6649, 0, 1.0006], ["Ga", "2a", 0.6736, 0, 0.2563], ["Ga", "2a", 0.9947, 0, 0.4927], ["Ga", "2a", 0.9982, 0, 0.7372], ["Se", "2a", 0.2457, 0, 0.8074], ["Se", "2a", 0.255, 0, 0.0669], ["Se", "2a", 0.2558, 0, 0.3232], ["Se", "2a", 0.2528, 0, 0.5575], ["Se", "2a", 0.5828, 0, 0.0636], ["Se", "2a", 0.5828, 0, 0.3099], ["Se", "2a", 0.5867, 0, 0.5698], ["Se", "2a", 0.5879, 0, 0.8115], ["Se", "2a", 0.9153, 0, 0.3094], ["Se", "2a", 0.915, 0, 0.558], ["Se", "2a", 0.9181, 0, 0.8111], ["Se", "2a", 0.9214, 0, 0.0689]], "relaxed_in": "r²SCAN", "starting_structure": "a calculated one from the Materials Project"}, "values": {"mean_charges_e": {"Cu": 0.41, "Ga": 1.05, "Se": -0.72}, "charges_of_unlike_sites_e": {"Se1": -0.68, "Se2": -0.73, "Se3": -0.7, "Se4": -0.7, "Se5": -0.74, "Se6": -0.73, "Se7": -0.72, "Se8": -0.72, "Se9": -0.72, "Se10": -0.68, "Se11": -0.76, "Se12": -0.72}, "mean_basin_volumes_Å3": {"Cu": 15.1, "Ga": 15.0, "Se": 30.6}}, "ground_state": {"method": "r²SCAN", "program": "our DFT code", "energy_above_hull_meV_per_atom": 32, "magnetic_order": "none"}, "run_times": {"this_property": ["Our DFT code, r²SCAN single point with Bader charges (22 atoms, 225 k-points): 98 s on 16 vCPUs (AMD EPYC)."]}}